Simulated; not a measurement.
{"material": "amorphous Ta₃₉Nb₃₁Hf₁₈Ge₁₂ oxide", "nominal_atomic_percent": {"Ge": 3.58, "Hf": 5.37, "Nb": 9.25, "O": 70.15, "Ta": 11.64}, "how_its_cells_were_made": "The learned potential PET-MAD-S 1.6 cooled 6 melts of about 100 atoms (starting temperature 4000 to 4400 K) at 87 to 97 K/ps, with its pressure corrected to DFT's, to 45% of their starting temperature, and then to 300 K in a few ps. VASP, in r²SCAN+rVV10 without spin, then relaxed each glass's atoms and volume at 0 K. Springs kept the hot anions from pairing. So fast a quench leaves more disorder than a real glass has, and the composition may really crystallise or unmix.", "cells": 6, "density": {"method": "The volume that VASP's r²SCAN+rVV10 gave after the learned potential's quench.", "known_error": "It was 4% from the measured density (root mean square) in 45 oxide glasses and dense films.", "g_per_cm3": 6.24}, "thermal_conductivity": {"method": "Calculated by the harmonic theory of Allen and Feldman, in r²SCAN+rVV10 without spin, by our plane-wave PAW DFT code. That relaxed each cell's atoms again at its volume, to 0.003 eV/Å, and found its force constants by perturbation theory, at 500 eV and Γ. They were interpolated to 4×4×4 wavevectors, with the long-ranged forces of the Born charges. A mode's diffusivity sums its couplings to the others by the heat flux, and we gave that sum's delta function a Gaussian's standard deviation of 1.1 meV, which is four spacings of the lower half of the modes. The modes have Bose–Einstein statistics, and the structure is frozen at every temperature. Anharmonicity, the long free paths of sound waves, any electrons' heat and a film's interfaces are left out.", "known_error": "It usually reads low, and it failed its check on films. For about 55 bulk oxide glasses at room temperature, it gave a median 0.8 of the measured value, and 0.65 to 1.1 for eight in ten. About a quarter of those were measured as diffusivities, which we multiplied by our own heat capacities. For 19 oxide and nitride films the median was 0.8 too, but that range was 0.5 to 1.6, and it predicted the changes between one laboratory's films no better than assuming none. In–Zn and In–Ga–Zn oxides read 0.45 to 0.75, and no oxide of Hf or Zr could be checked. Other temperatures are nearly unchecked, and the cold values can be much lower still, as Si₃N₄'s was at 100 K.", "numerical_tests": "In tests on three to fourteen oxide cells each, other k-points, a higher cutoff or HSE06 moved the value at 300 K by under 2%. Twice the atoms moved Al₂O₃'s by 2%, and SiO₂'s by −1 ± 8%. VASP's force constants, with our own sum, agreed within 3% in two cells.", "cautions": ["Some of these results are doubtful; see the notes after them."], "at_300_k_w_per_m_k": 0.649, "its_standard_error_over_the_cells": 0.01, "by_cell_at_300_k_w_per_m_k": {"1": 0.669, "2": 0.688, "3": 0.651, "4": 0.616, "5": 0.659, "6": 0.613}, "thermal_diffusivity_at_300_k_mm2_per_s": 0.301, "by_temperature_w_per_m_k": {"100 K": 0.341, "150 K": 0.457, "200 K": 0.541, "250 K": 0.603, "300 K": 0.649, "400 K": 0.711, "500 K": 0.747, "600 K": 0.77}, "notes_on_the_results": {"cautions": ["In cells 4 and 6, some interpolated modes away from Γ are imaginary, and are left out."]}}, "minimum_thermal_conductivity": {"method": "Cahill and Pohl's formula, for comparison, with the speeds of sound from Voigt's averages of VASP's r²SCAN+rVV10 elastic constants. For those a learned potential proposed how the ions follow a strain.", "known_error": "For about 75 oxides and nitrides, the value at 300 K was a median 1.0 times the measured one, and 0.7 to 1.6 for eight in ten. Such cells' Young's moduli average about a fifth under the measured ones, so the speeds are probably a tenth low.", "longitudinal_and_transverse_speeds_km_per_s": [4.22, 2.3], "at_300_k_w_per_m_k": 0.79, "at_high_temperature_w_per_m_k": 0.85}, "thermodynamics": {"method": "Our harmonic sums over the same r²SCAN+rVV10 modes of our DFT code, at constant volume.", "known_error": "They weren't checked against measurements. They leave out anharmonicity, expansion, the glass transition and the configurational entropy.", "heat_capacity_j_per_g_k": {"100 K": 0.148, "150 K": 0.218, "200 K": 0.273, "250 K": 0.314, "300 K": 0.346, "400 K": 0.387, "500 K": 0.412, "600 K": 0.428}, "vibrational_entropy_at_300_k_j_per_k_and_mole_of_atoms": 20.0, "zero_point_energy_mev_per_atom": 72.1}, "vibrations": {"method": "Our sums over the same harmonic r²SCAN+rVV10 modes and Allen–Feldman diffusivities of our DFT code, with the cells pooled. A participation ratio is 1 where all atoms share a mode's energy equally.", "known_error": "They weren't checked against measurements. In four cells of various glasses, VASP's wavenumbers agreed within about 5 cm⁻¹ (root mean square). So small a cell describes the lowest band poorly, and overstates a localised mode's participation ratio.", "columns": ["per cent of the modes", "their mean diffusivity in mm²/s", "per cent of the conductivity at 300 K", "their mean participation ratio at Γ", "per cent of the infrared intensity at Γ, by the Born charges of every cell"], "by_wavenumber_per_cm": {"0 to 100": [10.4, 0.523, 24.2, 0.25, 0.6], "100 to 200": [17.5, 0.325, 24.6, 0.37, 4.1], "200 to 300": [17.0, 0.28, 19.1, 0.4, 10.7], "300 to 400": [13.9, 0.248, 12.4, 0.35, 13.7], "400 to 500": [11.6, 0.193, 7.0, 0.25, 12.5], "500 to 600": [7.7, 0.186, 3.7, 0.19, 16.6], "600 to 700": [7.8, 0.227, 3.7, 0.2, 22.5], "700 to 800": [5.1, 0.261, 2.3, 0.21, 12.0], "800 to 900": [4.8, 0.316, 2.0, 0.2, 4.6], "900 to 1000": [4.0, 0.186, 0.8, 0.12, 2.5], "1000 to 1100": [0.3, 0.045, 0.0, 0.06, 0.2]}}, "dielectric_response": {"method": "Perturbation theory in r²SCAN+rVV10 by our DFT code, on a shifted 2×2×2 mesh, with the ions' part from the harmonic modes at Γ. One soft mode can dominate that part in a cell, so these are medians over every cell.", "known_error": "These weren't themselves checked against measurements. In 356 oxide cells both constants were a median 2% above those of a method in VASP, whose static constant erred by about 25% against measured oxides. That one was 1.6 to 1.8 times too high for five of nine films with much La or Zr, and only 0.4 to 0.6 of the four highest measured constants, those of Nb₂O₅, SrTa₂O₆, LaLuO₃ and a bismuth borate.", "electronic_dielectric_constant": 4.11, "static_dielectric_constant": 17.2, "mean_born_charges_e": {"Ge": 3.94, "Hf": 5.36, "Nb": 5.79, "O": -2.35, "Ta": 5.93}}, "run_times": ["r²SCAN+rVV10 relaxation, perturbation theory with a field and Allen–Feldman sums in our DFT code, 6 runs (97 to 101 atoms): 668 to 835 s each on 16 vCPUs (AMD EPYC)."]}